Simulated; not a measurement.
{"subject": "Diffusion of one H adatom on monolayer h-BN", "series": ["Adatoms on monolayer h-BN, in which the adatom changes", "H adatoms on free-standing monolayers, in which the monolayer changes"], "substrate": "The cell has B₂₅N₂₅ and one adatom, in 12.50 × 12.50 Å at 60°, and is 15.5 Å high. The sheet is free-standing, with no atom held, and its unstrained r²SCAN+rVV10 lattice constant is 2.499 Å. The clean slab was relaxed in each semilocal method, also from one random shake, which found nothing lower by over 0.02 eV.", "method": {"r²SCAN+rVV10": "Plane-wave PAW in the DFT code, with a cutoff of 510 eV (the middle of a smooth one), 2 × 2 k-points centred on Γ, Gaussian smearing of 0.01 eV extrapolated to zero, and a dipole correction. Spin is collinear, with a free moment. Each site and saddle is converged to 0.03 eV/Å on DFT's own forces, and each saddle's DFT curvature along its path is negative or nearly zero, unless a doubt says otherwise. Forces had an SCF tolerance of 1e-6 eV an atom, which is looser than the default. Each energy had the default, and the program's search for lower electronic states.", "rev-vdW-DF2": "Converged in the same way at its own lattice constant (+0.4%), with a cutoff of 510 eV. It had a search of its own, from r²SCAN+rVV10's paths. Its search took in a site that another search had found, and that proved lower in this method.", "PBEsol": "Converged in the same way at its own lattice constant (+0.2%), with a cutoff of 510 eV. r²SCAN+rVV10's points didn't give its barriers, so it had a search of its own, from those paths.", "HSE06+D3(BJ)": "Single points on r²SCAN+rVV10's structures, at 510 eV, with the search for lower electronic states. D3 has its published weights, under which its coefficients can jump along a path, so the barriers are HSE06's without it. Only each route's highest saddle was repeated.", "search": "The learned potential PET-MAD-S v1.6.0 and then PET-OMat-S v1.0.0, corrected to this case's 66 r²SCAN+rVV10 points, proposed the structures. From 6 unlike places it found 4 sites and traced 5 paths between sites. Exchange with the surface's atoms isn't covered. Every energy here is DFT's, but which sites a saddle joins, and the stability of each point in other directions, rest on that corrected potential.", "left_out": "The energies have no zero-point or thermal part, and no spin–orbit coupling. The cell is neutral, and the surface has no defects but those named."}, "known_errors": ["Against 87 measured barriers on flat faces, mostly of metals, r²SCAN+rVV10's median error is 26% (0.08 eV), more often too high than too low, which misses our mark of 20%. Between cases that share an adatom or a substrate and differ by over 0.1 eV, it has the right order in 169 of 186 pairs, with a mean error of 47% of the mean difference. The measurements have errors too, and those of different laboratories sometimes differ severalfold. Only 9 of them aren't on metals (Ge(001), Si(001), TiO2(110), graphene), and there the median error is 31% (0.09 eV), or 26% in PBEsol.", "Against 26 measured adsorption energies of metal atoms, nearly all on metals, r²SCAN+rVV10's median error is 26% (0.53 eV; always guessing the measured median gives 15%), and it binds too strongly in 21. That misses our mark of 10%.", "A harder search from other starts, begun on another potential, was made for 10 random cases of this sort. It changed 1 of 8 barriers by over 0.03 eV (+0.03 eV), and 1 more had a value in only one of the searches. Rearranged structures are only met by chance, and it met one over 0.1 eV below the usual search's lowest in none of those cases. In one its lowest site was 0.4 eV (15%) higher.", "In 5 random cases on sheets, a wider cell changed barriers by a mean of 0.01 eV (2% of their mean size) and at most 0.02 eV, and adsorption energies by a mean of 0.03 eV (1% of their mean size) and at most 0.08 eV. In 1 case the larger cell gave no barrier."], "meanings": "An adsorption energy is from the clean slab and the free atom, and is negative where the atom binds. A barrier for hopping is the highest saddle on the lowest route that was found from the adatom's lowest site to a copy of it, less that site's energy. A structure counts as rearranged, and not as a site, if an atom of the slab has left its place, or if the adatom lies over 2 Å below where it would touch the slab from above (by covalent radii).", "energies_eV": {"barrier for hopping, in the easiest direction": {"r²SCAN+rVV10": 0.0, "rev-vdW-DF2": 0.116, "PBEsol": 0.133}, "adsorption energy": {"r²SCAN+rVV10": -0.07, "rev-vdW-DF2": -0.154, "PBEsol": -0.121, "HSE06+D3(BJ)": -0.026}}, "not_found": ["HSE06 has no barrier for hopping in the easiest direction, as it puts the saddle's structure 0.005 eV below the site's."], "agreement_between_methods": ["The barrier for hopping spans 0.133 eV among these 3 methods, or 160% of their mean size.", "The adsorption energy spans 0.128 eV among these 4 methods, or 138% of their mean size.", "They agree on the sign of each energy that more than one of them gives."], "rates_per_second": {"about": "At 25, 100, 250 and 400 °C, for crossing one copy of that saddle from the site that its barrier counts from, by transition-state theory with no tunnelling or recrossing. The prefactors haven't been checked against measurements, and an error of 0.1 eV in a barrier changes a rate 49-fold at 25 °C and 5.6-fold at 400 °C.", "hopping, in the easiest direction": {"prefactor": "6.2e12, 7.8e12, 1.1e13, 1.4e13 (assumed to be kT/h, so these rates may be tenfold off or more)", "note": "The barrier is under 3 kT from 25 °C in r²SCAN+rVV10, and from 250 °C in rev-vdW-DF2 and PBEsol. The motion is then no longer by separate hops, and the rate is only a scale.", "r²SCAN+rVV10": "6.2e12, 7.8e12, 1.1e13, 1.4e13", "rev-vdW-DF2": "6.8e10, 2.1e11, 8.3e11, 1.9e12", "PBEsol": "3.5e10, 1.2e11, 5.7e11, 1.4e12", "fastest_over_slowest": "1.8e2, 63, 19, 9.9"}}, "routes_in_r²SCAN+rVV10": {"barrier for hopping, in the easiest direction": "Routes of this height span the whole plane. On the corrected potential one of them has 3 moves, of 0.6, 1.3 and 0.6 Å, and advances by (-1.2, 2.2) Å."}, "sites_and_saddles_in_r²SCAN+rVV10": {"lowest site": {"place": "the site above B", "nearest_neighbours_A": "1 B at 2.61", "height_over_the_clean_slab's_outermost_atom_A": 2.6, "most_displaced_atom_of_the_slab": "N, by 0.02 Å", "adatom's_Bader_charge_e": 0.0, "adatom's_Hirshfeld_moment_muB": 0.89, "cell's_moment_muB": 1.0, "highest_filled_and_lowest_empty_level_at_the_sampled_k_points_from_the_vacuum_eV": {"r²SCAN+rVV10": [-6.25, -2.93], "HSE06+D3(BJ)": [-6.78, -1.63]}, "atoms_around_the_adatom_A": "H 0.00 0.00 0.00; B 0.00 0.17 -2.61; N 0.00 -1.28 -2.62; N -1.25 0.89 -2.61; N 1.25 0.89 -2.61; B -1.25 -2.00 -2.61; B 1.26 -2.00 -2.61; B -2.49 0.17 -2.61; B 2.50 0.17 -2.60; B -1.24 2.33 -2.60; B 1.25 2.33 -2.60; N -2.49 -1.28 -2.60; N 2.50 -1.28 -2.60; N 0.01 3.05 -2.60"}, "saddle of the hop": {"energy_over_the_lowest_site_eV": 0.0, "place": "a hexagon's centre", "nearest_neighbours_A": "1 N at 2.93, 1 B at 2.96, 1 B at 2.98, 1 N at 3.04, 1 N at 3.06, 1 B at 3.09", "height_over_the_clean_slab's_outermost_atom_A": 2.62, "most_displaced_atom_of_the_slab": "N, by 0.01 Å", "adatom's_Bader_charge_e": 0.0, "adatom's_Hirshfeld_moment_muB": 0.9, "cell's_moment_muB": 1.0, "highest_filled_and_lowest_empty_level_at_the_sampled_k_points_from_the_vacuum_eV": {"r²SCAN+rVV10": [-6.25, -2.85], "HSE06+D3(BJ)": [-6.79, -1.48]}, "adatom's_rough_share_of_the_motion_along_the_path": 0.98, "atoms_around_the_adatom_A": "H 0.00 0.00 0.00; N 0.02 1.28 -2.64; B -1.23 0.55 -2.63; B 1.27 0.55 -2.63; N -1.23 -0.89 -2.63; N 1.27 -0.89 -2.63; B 0.02 -1.61 -2.63; B 0.02 2.72 -2.63; N -2.48 1.28 -2.63; N 2.52 1.28 -2.63; B -2.48 -1.61 -2.63; B 2.52 -1.61 -2.63; N 0.02 -3.05 -2.63"}}, "in_the_other_searches": {"rev-vdW-DF2": {"lowest site": {"place": "the site above B", "nearest_neighbours_A": "1 B at 1.36", "size_of_the_adatom's_moment_muB": 0.3}, "saddle of the easiest hop": {"place": "the site above B", "nearest_neighbours_A": "1 B at 1.88", "size_of_the_adatom's_moment_muB": 0.66}}, "PBEsol": {"lowest site": {"place": "the site above B", "nearest_neighbours_A": "1 B at 1.37", "size_of_the_adatom's_moment_muB": 0.32}, "saddle of the easiest hop": {"place": "the site above B", "nearest_neighbours_A": "1 B at 1.94", "size_of_the_adatom's_moment_muB": 0.7}}}, "clean_surface": {"band_edges_on_a_Γ_centred_3x3_mesh_from_the_vacuum_eV": {"r²SCAN+rVV10": [-6.04, -0.84], "HSE06+D3(BJ)": [-6.57, -0.9]}, "the_same_at_the_k_points_of_the_adatom's_runs,_which_can_miss_the_edges": {"r²SCAN+rVV10": [-6.23, -0.84], "HSE06+D3(BJ)": [-6.77, -0.9]}}, "free_atom": {"moment_muB": {"r²SCAN+rVV10": 1.0, "rev-vdW-DF2": 1.0, "PBEsol": 1.0, "HSE06+D3(BJ)": 1.0}}, "run_times": ["r²SCAN+rVV10 scan of a sheet's lattice constant in the DFT code (2 atoms): 7 s on 8 vCPUs (AMD EPYC).", "r²SCAN+rVV10 relaxation of a clean slab (50 atoms): 38 s on 16 vCPUs (AMD EPYC).", "search for sites and paths on the learned potential PET-MAD-S v1.6.0 (51 atoms): 61 s on 8 vCPUs (AMD EPYC).", "r²SCAN+rVV10 single points that steer the search in the DFT code, 9 runs (51 atoms): 22 to 94 s each on 16 vCPUs (AMD EPYC, AMD EPYC 9755, Intel Xeon).", "search for sites and paths on the learned potential PET-OMat-S v1.0.0, corrected to the DFT points so far, 21 runs (51 atoms): 113 to 722 s each on 8 vCPUs (AMD EPYC, Intel Xeon).", "r²SCAN+rVV10 points that settle a minimum, and its search for lower states, in the DFT code, 4 runs (51 atoms): 71 to 319 s each on 16 vCPUs (AMD EPYC).", "r²SCAN+rVV10 points that settle a saddle, and its search for lower states, in the DFT code, 5 runs (51 atoms): 98 to 545 s each on 16 vCPUs (AMD EPYC, Intel Xeon).", "r²SCAN+rVV10 single point of a clean slab, with the search for lower states, in the DFT code (50 atoms): 35 s on 16 vCPUs (AMD EPYC).", "r²SCAN+rVV10 states of a free atom in the DFT code (1 atoms): 43 s on 8 vCPUs (AMD EPYC).", "r²SCAN+rVV10 single point of a clean slab, for its band edges, in the DFT code (50 atoms): 6 s on one H200.", "r²SCAN+rVV10 single points for the adatom's vibrations in the DFT code, 2 runs (51 atoms): 139 to 142 s each on 16 vCPUs (AMD EPYC 9755).", "rev-vdW-DF2 scan of a sheet's lattice constant in the DFT code (2 atoms): 8 s on 8 vCPUs (AMD EPYC).", "rev-vdW-DF2 relaxation of a clean slab, 2 runs (50 atoms): 7 to 60 s each on 16 vCPUs (AMD EPYC).", "rev-vdW-DF2 single point of a clean slab, with the search for lower states, in the DFT code (50 atoms): 23 s on 16 vCPUs (AMD EPYC).", "rev-vdW-DF2 states of a free atom in the DFT code (1 atoms): 23 s on 8 vCPUs (AMD EPYC).", "rev-vdW-DF2 points that settle a minimum, and its search for lower states, in the DFT code, 2 runs (51 atoms): 74 to 147 s each on 16 vCPUs (AMD EPYC, Intel Xeon).", "rev-vdW-DF2 points that settle a saddle, and its search for lower states, in the DFT code, 2 runs (51 atoms): 139 to 217 s each on 16 vCPUs (AMD EPYC, Intel Xeon).", "PBEsol scan of a sheet's lattice constant in the DFT code (2 atoms): 7 s on 8 vCPUs (AMD EPYC).", "PBEsol relaxation of a clean slab, 2 runs (50 atoms): 7 to 28 s each on 16 vCPUs (AMD EPYC).", "PBEsol single point of a clean slab, with the search for lower states, in the DFT code (50 atoms): 20 s on 16 vCPUs (AMD EPYC).", "PBEsol states of a free atom in the DFT code (1 atoms): 8 s on 8 vCPUs (AMD EPYC).", "PBEsol points that settle a minimum, and its search for lower states, in the DFT code, 3 runs (51 atoms): 49 to 86 s each on 16 vCPUs (AMD EPYC).", "PBEsol points that settle a saddle, and its search for lower states, in the DFT code, 7 runs (51 atoms): 64 to 213 s each on 16 vCPUs (AMD EPYC, Intel Xeon).", "PBEsol single points that steer the search in the DFT code, 8 runs (51 atoms): 11 to 39 s each on 16 vCPUs (AMD EPYC 9755).", "HSE06+D3(BJ) single point of a clean slab, with the search for lower states, in the DFT code (50 atoms): 27 s on one H200.", "HSE06+D3(BJ) states of a free atom in the DFT code (1 atoms): 17 s on 8 vCPUs (AMD EPYC).", "HSE06+D3(BJ) single point of a clean slab, for its band edges, in the DFT code (50 atoms): 14 s on one H200.", "HSE06+D3(BJ) single points, with the search for lower states, in the DFT code (51 atoms): 24 s on one H100.", "r²SCAN+rVV10 points that settle a minimum, and its search for lower states, in the DFT code (51 atoms): 43 s on one H100.", "rev-vdW-DF2 points that settle a minimum, and its search for lower states, in the DFT code, 2 runs (51 atoms): 22 to 45 s each on one H100.", "rev-vdW-DF2 single points that steer the search in the DFT code, 4 runs (51 atoms): 8 to 16 s each on one H100.", "rev-vdW-DF2 points that settle a saddle, and its search for lower states, in the DFT code, 2 runs (51 atoms): 23 to 73 s each on one H100."]}